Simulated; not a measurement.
{"formula": "Ba2V4Te3O18", "space_group": "C2/c", "property": "relaxed structure and ground state", "method": {"name": "r²SCAN0", "program": "dft", "in_general": "The crystal is relaxed with density functional theory in a plane-wave PAW code, using r²SCAN0, a hybrid of r²SCAN with a quarter of exact exchange, with spin. DFT starts from a learned potential's guess (PET-MAD or PET-OMat) where that lies near the starting structure, and from the starting structure too where the guess goes far. A few collinear magnetic orders are tried wherever a moment survives, and the relaxation keeps the starting symmetry unless such an order lowers it. All this is at 0 K, for perfectly ordered crystals, without zero-point energy, spin–orbit coupling, a Hubbard U or long-range dispersion forces. Here r²SCAN relaxes each crystal first and searches its magnetic orders. r²SCAN0 then relaxes it again on a coarser k-mesh, and its energy is corrected to the usual mesh by the change that r²SCAN shows between the two. In HSE06, where we tested it, that leaves an error of about 2 meV per atom in an insulator, and up to 20 in a metal. Where both functionals give a crystal no moments and a gap of over 0.15 eV, and r²SCAN shows that the coarser mesh displaces its structure, that is corrected in the same way."}, "values": {"volume_Å3_per_atom": 15.15, "density_g_per_cm3": 4.67, "band_gap_eV": 5.31, "least_direct_gap_eV": 5.35, "magnetic_order": "none"}, "structure": {"cell": {"a": 19.735, "b": 5.688, "c": 14.764, "beta": 99.15}, "sites": [["Ba", "8f", 0.1647, 0.0751, 0.2948], ["V", "8f", 0.0172, 0.0976, 0.1013], ["V", "8f", 0.227, 0.0293, 0.089], ["Te", "4e", 0, 0.6365, 0.25], ["Te", "8f", 0.1099, 0.3914, 0.9686], ["O", "8f", 0.0273, 0.1782, 0.9827], ["O", "8f", 0.0439, 0.1467, 0.6849], ["O", "8f", 0.0527, 0.2161, 0.3757], ["O", "8f", 0.0797, 0.2693, 0.1481], ["O", "8f", 0.0897, 0.3156, 0.844], ["O", "8f", 0.1674, 0.1228, 0.988], ["O", "8f", 0.1971, 0.182, 0.644], ["O", "8f", 0.1937, 0.4326, 0.4351], ["O", "8f", 0.2371, 0.2508, 0.1597]], "relaxed_in": "r²SCAN0", "starting_structure": "a measured one from the Crystallography Open Database", "before_relaxation": {"space_group": "C2/c", "cell": {"a": 19.81, "b": 5.619, "c": 14.817, "beta": 98.87}, "sites": [["Ba", "8f", 0.164, 0.0646, 0.2953], ["V", "8f", 0.0176, 0.0934, 0.1012], ["V", "8f", 0.2258, 0.0166, 0.0868], ["Te", "4e", 0, 0.6253, 0.25], ["Te", "8f", 0.1101, 0.3997, 0.9691], ["O", "8f", 0.0253, 0.1855, 0.9816], ["O", "8f", 0.0456, 0.155, 0.6861], ["O", "8f", 0.0528, 0.2106, 0.3734], ["O", "8f", 0.0802, 0.2718, 0.1486], ["O", "8f", 0.0906, 0.3262, 0.8438], ["O", "8f", 0.1667, 0.1241, 0.9864], ["O", "8f", 0.1944, 0.2002, 0.6409], ["O", "8f", 0.1944, 0.4144, 0.4371], ["O", "8f", 0.237, 0.2387, 0.1606]]}}, "measured": ["Measured at an unlisted temperature: a = 19.810 Å, b = 5.619 Å, c = 14.817 Å and β = 98.87° (Liang et al., Journal of Solid State Chemistry, 2017; COD 1560485). The relaxed volume is 0.4% larger. In the measured cell, the relaxed fractional coordinates put every atom within 0.13 Å of its measured place."], "notes_on_the_results": {"notes": ["Relaxed Ba₂V₄Te₃O₁₈: space group C2/c, 54 atoms in the primitive cell, 15.15 Å³ per atom, 4.67 g/cm³", "Neighbours: Ba has 10 O at 2.68 to 3.06 Å. V1 has 5 O (2 at 1.62 to 1.64, 2 at 1.85 to 1.88 and 1 at 2.10 Å, the nearest two 106° apart) [VO₅ square pyramid]. V2 has 4 O at 1.61 to 1.82 Å [VO₄ tetrahedron, uneven bonds, angles 106 to 114°]. Te1 has 4 O (2 at 1.86 and 2 at 2.09 Å, the nearest two 97° apart). Te2 has 4 O at 1.87 to 2.07 Å. O1 has 2 V at 1.85 and 2.10 Å and 1 Te at 2.07 Å. O2, O6 and O8 have 1 Te at 1.86 to 2.06 Å, 1 V at 1.75 to 1.88 Å (Te–O–V 131 to 136°) and 1 Ba at 2.89 to 3.06 Å. O3 and O4 have 1 V at 1.62 to 1.64 Å and 1 Ba at 2.75 to 2.79 Å. O5 has 2 Te at 1.87 and 2.09 Å (131° apart) and 1 Ba at 2.83 Å. O7 and O9 have 1 V at 1.61 to 1.63 Å and 2 Ba at 2.68 to 3.06 Å. The shortest V–V distance is 3.16 Å and Ba–V 3.46 Å.", "DFT ends in this structure both from the starting structure and from a learned potential's guess. Those two relaxations were in r²SCAN, from whose result r²SCAN0 went on.", "Formation energy: −2.256 eV per atom, from bcc Ba (space group Im-3m), bcc V (space group Im-3m), trigonal Te (space group P3_121) and O₂ molecules.", "Magnetism: no moments.", "r²SCAN had relaxed the crystal to 15.30 Å³ per atom.", "Band gap (r²SCAN0): 5.31 eV, indirect, from the zone-boundary point k = (0.5, 0.5, 0) to a point near k = (0, 0.19, 0). The least direct gap is 5.35 eV, at the zone-boundary point k = (0.5, 0.5, 0). On this structure r²SCAN's gap is 3.32 eV, and its least direct gap is 3.36 eV. Here k is in the reciprocal axes of the conventional cell."]}, "run_times": {"this_calculation": ["The learned potential PET-OMat, first guess at the structure, which DFT may not use (54 atoms): 11 s on 4 vCPUs (Intel Xeon).", "r²SCAN single point, 4 runs (54 atoms): from 15 s (15 k-points, spin-polarised) to 33 s (60 k-points) on 16 vCPUs, summing to 1.7 min.", "r²SCAN single point (54 atoms, 9 k-points): 25 s on 4 vCPUs (AMD EPYC).", "r²SCAN relaxation, 2 runs (54 atoms): 28 s (15 k-points, 10 steps) and 28 s (10 k-points, 8 steps) on 16 vCPUs.", "r²SCAN0 relaxation (54 atoms, 9 k-points, 9 steps): 3.6 min on 32 vCPUs (AMD EPYC).", "r²SCAN single point with band energies, 2 runs (54 atoms, 15 k-points): 24 s (bands at 38 k-points) and 45 s (bands at 37 k-points) on 16 vCPUs.", "r²SCAN0 single point with band energies (54 atoms, 10 k-points, bands at 3 k-points): 83 s on 32 vCPUs (AMD EPYC).", "Together these used 3.7 vCPU-hours."]}}